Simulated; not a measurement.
{"step": "AlCl* → Al* + Cl*", "face": "Al₃Sc(111)", "about": "Part of a network of reactions for the thermal atomic layer deposition of Al3Sc on itself. The slab was cut from the crystal at rev-vdW-DF2's lattice (a = 4.094 Å), and is 7.3 Å thick, with its lowest 50% of atoms held and Al and Sc outermost. In rev-vdW-DF2 it had the lowest surface energy of 9 endings of 5 low-index faces that aren't polar, each in its smallest cell, at chemical potentials midway between those of the film's equilibria with its two neighbouring solids. In rev-vdW-DF2's tests of this slab with Cl, CO and an adatom, a finer k-mesh than the energies' moved an energy of adsorption by up to 0.03 eV (2.3%), a wider cell (where the site was the same) by 0.04 eV (2.8%), and more held layers by 0.11 eV (7.6%), where the percentages are of those energies' mean size.", "method": "Plane-wave PAW DFT in our DFT code. rev-vdW-DF2 made the structures and vibrations, from starts that learned potentials proposed, and r²SCAN+rVV10, optB88-vdW and RPBE are single points on those structures. optB88-vdW is close kin to rev-vdW-DF2, so their agreement shows little, and RPBE has no dispersion, so it binds large fragments too weakly. A star marks what is adsorbed. Each fragment is alone in its cell on a clean face, where a film that grows is crowded and rough. Energies are electronic, with no zero-point energy unless they say so. The slab is Al48Sc16, with its lowest 32 atoms held, in a cell of 1.16 nm² by 25 Å, with a dipole correction. Its k-mesh is 2×2 shifted for structures and 3×3 shifted for energies, which are extrapolated from a Gaussian smearing of 0.2 eV. Each energy had a search for lower electronic states. rev-vdW-DF2's also tested for a magnet, and the other methods have spin only where it found one. Wavenumbers are with the slab held still, so by the reduced mass the stretch of a bond to one of its atoms is too low, by up to about half where that atom is much the lighter. Reactants and products are each at their lowest found, and apart, from runs that aren't among those timed here. Free molecules and solids were relaxed in rev-vdW-DF2 too, in cells and meshes of their own, and each method has one cutoff for them and the slab. Atoms count as bonded within 1.22 times the sum of their covalent radii plus 0.1 Å, and hollows of different stacking aren't told apart.", "search": "The learned potential PET-MAD began 18 scans and 40 guesses with the bonds half made, and refined the lowest, which it also tried at 24 other places. Another learned potential climbed from 32 copies of the lowest tops. DFT tried 3 of the lowest paths, and a lower one may exist. Moves between sites and conformers are taken to be faster than the step. One calculator jumped between all these structures, which is the likely cause of any warning on its trajectory's energy.", "known_errors": ["Against 15 barriers of small molecules on Ru, Rh, Ir and NiAl, derived from measurements (three are those of functionals that match molecular beams, one of them RPBE), the mean absolute error was 0.41 eV (46% of the mean size) in rev-vdW-DF2, 0.50 (55%) in r²SCAN+rVV10, 0.35 (39%) in optB88-vdW and 0.16 (18%) in RPBE. On average rev-vdW-DF2 put the 7 from the gas 0.56 eV (77%) too low, the 5 splittings on the surface 0.29 eV (31%) too low and the 3 recombinations 0.28 eV (22%) too high. In rev-vdW-DF2, 29 differences between them of over 0.2 eV (0.87 on average) were 58% off, and 86% had the right sign. So rev-vdW-DF2 missed our pass mark (0.2 eV and 25%, with differences under 50% off and 85% right in sign). RPBE met it. Trends between faces are barely tested. No measured case had a halogen, a precursor or a large ligand, or was on Mo or a silicide.", "In all 26 whole reactions that were checked against tabulated enthalpies (of metal halides, carbonyls and RuO₄), all four methods put the way from the gaseous precursor to the film too far uphill, by a mean 1.6 to 1.9 eV a molecule (47% to 57% of the mean size). Their spread doesn't show this error, and how it's shared among the steps is unknown.", "A random 162 steps were searched again on PET-MAD alone, about three times as hard and from another seed. In rev-vdW-DF2 its top was over 0.1 eV lower (about 14% of a typical barrier) in 24, and that much higher in 11. Only 10 of the lower ones were converged saddles that lead to the products, and those were at most 0.5 eV lower.", "As a test of the program alone, VASP made r²SCAN+rVV10 single points on the same structures for 1099 steps of smaller fragments without spin. Its barriers differed from our DFT code's by a mean 0.004 eV (0.6% of their mean size), and by at most 0.03."], "outcome": "The top is a saddle that was converged on DFT's forces, with a negative curvature along its mode. DFT relaxations from its two sides gave the structures before and after it. Those could stop at 0.05 eV/Å, so either may be a shelf and no true minimum.", "top_above_the_reactants_eV": {"rev-vdW-DF2": 0.23, "r²SCAN+rVV10": 0.43, "optB88-vdW": 0.2, "RPBE": 0.49, "range": "0.29 eV, 86% of their mean size (0.23 eV without RPBE)"}, "top_above_the_free_molecule_eV": {"rev-vdW-DF2": -1.78, "r²SCAN+rVV10": -2.09, "optB88-vdW": -1.75, "RPBE": -1.31, "range": "0.78 eV, 45% of their mean size (0.34 eV without RPBE)", "signs": "agree"}, "reaction_energy_eV": {"rev-vdW-DF2": -0.08, "r²SCAN+rVV10": -0.01, "optB88-vdW": -0.09, "RPBE": 0.24, "range": "0.33 eV, 314% of their mean size (0.08 eV without RPBE)", "signs": "differ, but only by RPBE's"}, "rates": {"about": "By transition-state theory, at kT/h over the highest in free energy of the top and the two sides, with no tunnelling, diffusion or count of equivalent paths. Where two fragments meet, a constant is per site, and is to be multiplied by both coverages. The adsorbate's atoms vibrate harmonically on a rigid slab, with imaginary modes and those under 50 cm⁻¹ raised to that, which understates the entropy of what is loosely bound.", "°C": [200, 300, 400], "forward": {"rev-vdW-DF2_zero_point_change_to_the_top_eV": -0.02, "rev-vdW-DF2_prefactor_over_the_top_at_300_°C_per_s": "2.5e+12", "log10_rate_constant_per_s": {"rev-vdW-DF2": [10.2, 10.6, 10.9], "r²SCAN+rVV10": [8.0, 8.8, 9.3], "optB88-vdW": [10.5, 10.8, 11.1], "RPBE": [7.3, 8.2, 8.9], "range": [3.2, 2.6, 2.2], "range_without_RPBE": [2.5, 2.0, 1.8]}}, "backward": {"rev-vdW-DF2_zero_point_change_to_the_top_eV": -0.01, "rev-vdW-DF2_prefactor_over_the_top_at_300_°C_per_s": "5.1e+12", "log10_rate_constant_per_s": {"rev-vdW-DF2": [9.5, 10.1, 10.5], "r²SCAN+rVV10": [8.1, 8.9, 9.5], "optB88-vdW": [9.7, 10.3, 10.7], "RPBE": [10.1, 10.6, 10.9], "range": [2.0, 1.7, 1.4], "range_without_RPBE": [1.6, 1.4, 1.2]}}, "from_the_gas": {"about": "Of an ideal gas that is trapped at every collision, and then either leaves or takes this step, on 15 sites a nm².", "collisions_per_site_and_s_at_10_Pa": [10000.0, 9300.0, 8600.0], "log10_chance_per_collision": {"rev-vdW-DF2": [0.0, 0.0, 0.0], "r²SCAN+rVV10": [0.0, 0.0, 0.0], "optB88-vdW": [0.0, 0.0, 0.0], "RPBE": [0.0, 0.0, 0.0], "range": [0.0, 0.0, 0.0], "range_without_RPBE": [0.0, 0.0, 0.0]}}}, "in_rev-vdW-DF2": {"apart": {"AlCl*": "Al to 3 Al", "Al*": "Al to 3 Al", "Cl*": "Cl to 1 Al and 1 Sc"}, "along_the_path": {"before": {"eV_against_the_top_on_the_structures_mesh": -0.06, "parting_Al1–Cl2_Å": 2.38, "bonded": "Al to 3 Al and 1 Sc; Cl to 1 Sc"}, "top": {"eV_against_the_top_on_the_structures_mesh": 0.0, "parting_Al1–Cl2_Å": 2.91, "bonded": "Al to 3 Al and 1 Sc; Cl to 1 Sc"}, "after": {"eV_against_the_top_on_the_structures_mesh": -0.25, "parting_Al1–Cl2_Å": 4.55, "bonded": "Al to 3 Al; Cl to 1 Al and 1 Sc"}}, "at_the_top": {"bonds_to_the_slab_Å": {"Al1–Al(s)": [2.61, 2.61, 2.77], "Al1–Sc(s)": [3.39], "Cl2–Sc(s)": [2.41]}, "bader_charge_e": -0.47, "bader_charges_e": {"Al1": 0.24, "Cl2": -0.71}, "work_function_eV": {"clean": 4.43, "with_it": 4.69}, "d_band_centre_of_the_bonded_atoms_when_clean_eV": 1.95, "largest_move_of_a_slab_atom_Å": 0.34, "wavenumbers_cm-1": "70i 47 99 180 206 241", "structure_Å": "Al1 0.00 0.00 1.77; Cl2 2.43 -1.40 2.55; Sc(s) 2.58 -1.49 0.15; Al(s) -0.31 -1.71 -0.17; Al(s) -1.83 1.06 -0.02; Al(s) 1.32 1.12 -0.17"}}, "notes": ["No barrier was sought between the gas and its adsorbed state."], "run_times": ["a search for a fragment's poses with the learned potential PET-MAD (66 atoms): 175 s on 16 vCPUs (AMD EPYC).", "a search for a step's saddles with the learned potential PET-MAD (66 atoms): 1,023 s on 16 vCPUs (AMD EPYC).", "rev-vdW-DF2 search for a saddle and its ends in our DFT code, with the learned potential PET-MAD choosing the steps, 2 runs (66 atoms): 215 to 405 s each on 16 vCPUs (AMD EPYC).", "rev-vdW-DF2 relaxation of a slab in our DFT code (64 atoms): 17 s on 16 vCPUs (AMD EPYC).", "rev-vdW-DF2 single point on a slab in our DFT code, with a search for lower electronic states, 3 runs (64 to 66 atoms): 14 to 158 s each on 16 vCPUs (AMD EPYC).", "r²SCAN+rVV10 single point on a slab in our DFT code, with a search for lower electronic states, 2 runs (64 to 66 atoms): 59 to 97 s each on 16 vCPUs (AMD EPYC).", "optB88-vdW single point on a slab in our DFT code, with a search for lower electronic states, 2 runs (64 to 66 atoms): 23 to 31 s each on 16 vCPUs (AMD EPYC).", "RPBE single point on a slab in our DFT code, with a search for lower electronic states, 2 runs (64 to 66 atoms): 12 to 26 s each on 16 vCPUs (AMD EPYC).", "searches for saddles and their ends with a learned potential, and not DFT (66 atoms): 13 s on one shared H100.", "rev-vdW-DF2 force constants of an adsorbate by finite differences in our DFT code (66 atoms): 96 s on 16 vCPUs (AMD EPYC)."]}